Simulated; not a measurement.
{"formula": "Cs3Zn2CoF9", "space_group": "R-3m", "property": "relaxed structure and formation energy", "method": {"name": "r²SCAN+U (U = 2.3 eV on Co)", "program": "dft", "known_error": "On oxides and halides with a U in our tests, it missed measured formation enthalpies by 0.03 eV per atom and volumes by 1% on average. Its competing phases and elements may have used any of our builds. Put on one zero, their energies agreed within 0.13 meV per atom in nine of ten, but about one magnetic run in fifty ended in another state."}, "notes": ["A learned potential took the relaxation's first steps, and DFT finished it. No distortion of lower symmetry was looked for, except any that an order of spins or orbitals brings, so the crystal may be unstable against one.", "The hull is built from a list of measured and predicted phases of these elements, in the same method. Most of those were relaxed by a learned potential and then loosely by DFT, which in a few left the potential's cell as it was.", "The energies of the metals with a U, and of O₂, F₂ and Cl₂, each have a shift that is fitted to measured formation enthalpies.", "In our tests on fluorides of Cr and Co, the method favoured the metal's higher valence by about 0.2 eV per metal atom, which bears on the energy above the hull.", "A label such as Cs1 counts that element's sites, in the structure's order.", "The formation energy is relative to bcc Cs, hcp Zn, Co's fitted energy and F₂'s fitted energy.", "Our list of phases has no other structure of this formula, so none was compared.", "In our tests on five chlorides and bromides, the gap in r²SCAN with a U was up to 1.5 eV too narrow. We have tested no fluoride, whose gap may be several eV too narrow.", "r²SCAN+U can choose the wrong magnetic order, or give one to a crystal that really has none."], "caution": "Some of these results are doubtful; see the notes after them.", "values": {"formation_energy_eV_per_atom": -2.746, "energy_above_hull_meV_per_atom": 8, "band_gap_eV": 3.63, "gap_is_direct": false, "least_direct_gap_eV": 3.68, "density_g_per_cm3": 5.08, "volume_Å3_per_atom": 16.53, "magnetic_order": "ferromagnetic", "kind_of_order_is_decided_in_this_method": false, "net_moment_μB_per_formula_unit": 3.0, "dimensions_of_bonding": 3, "is_polar": false, "nearest_neighbours_Å": {"Zn–F": 2.04, "Co–F": 2.05, "Cs–F": 3.09}, "neighbours": {"Cs1": "12 F (6 at 3.09 and 6 at 3.14 Å) [CsF₁₂ cuboctahedron]", "Cs2": "12 F (6 at 3.11, 3 at 3.14 and 3 at 3.24 Å) [CsF₁₂ anticuboctahedron]", "Zn": "6 F (3 at 2.04 and 3 at 2.08 Å) [ZnF₆ octahedron, angles 79 to 98°]", "Co": "6 F at 2.05 Å [CoF₆ octahedron, angles 81 to 99°]", "F1": "2 Zn at 2.04 Å (180° apart) and 4 Cs (2 at 3.09 and 2 at 3.24 Å)", "F2": "1 Co at 2.05 Å, 1 Zn at 2.08 Å (Co–F–Zn 84°) and 4 Cs (2 at 3.11 and 2 at 3.14 Å)"}, "shortest_distances_of_other_pairs_Å": {"Zn–Co": 2.76, "Cs–Zn": 3.7, "Cs–Co": 3.72}, "lowest_mixture_of_other_formulas": [{"formula": "CsZnF3", "space_group": "R-3m", "share_of_atoms": 0.667, "formation_energy_eV_per_atom": -2.805, "structure_is_from": "our own calculations"}, {"formula": "CsCoF3", "space_group": "R-3m", "share_of_atoms": 0.333, "formation_energy_eV_per_atom": -2.651, "structure_is_from": "the Materials Project"}], "energy_above_that_mixture_meV_per_atom": 8}, "structure": {"cell": {"a": 6.18, "c": 22.492}, "sites": [["Cs", "3a", 0, 0, 0], ["Cs", "6c", 0, 0, 0.2131], ["Zn", "6c", 0, 0, 0.3775], ["Co", "3b", 0, 0, 0.5], ["F", "9e", 0.5, 0, 0], ["F", "18h", 0.1437, 0.8563, 0.56]], "relaxed_in": "r²SCAN+U (U = 2.3 eV on Co)", "before_relaxation": {"source": "a calculated one, made by putting other elements into a structure from the Materials Project or the Crystallography Open Database and relaxing it with the learned potential PET-OMat", "space_group": "R-3m", "cell": {"a": 6.301, "c": 22.894}, "sites": [["Cs", "3a", 0, 0, 0], ["Cs", "6c", 0, 0, 0.2127], ["Zn", "6c", 0, 0, 0.3781], ["Co", "3b", 0, 0, 0.5], ["F", "9e", 0.5, 0, 0], ["F", "18h", 0.1422, 0.8578, 0.5593]]}}, "notes_on_the_results": {"notes": ["The lowest orders that were compared lie within 1 meV per magnetic atom of each other, so in this method the crystal would order only below about 10 K, if at all, unless other pairs of spins couple more strongly.", "Through its 6 F, Zn shares a face with 1 Co, and corners with 3 Zn (Zn–F–Zn 180°). Through its 6 F, Co shares faces with 2 Zn. That count leaves out Cs.", "The magnetic order is undecided, since the lowest states are too close to rank with confidence.", "The gap depends on the order: in r²SCAN+U and on the same k-points, another state, with opposed spins and no net moment, has a gap that is 0.05 eV wider.", "Occupations of the d shells' natural orbitals, out of 1 for each spin, with U = 2.3 eV on Co: Co, majority 1.00 × 5 and minority 1.00 × 2, 0.09 × 2, 0.04.", "The electrons with a U may settle in several states, and this is the lowest that a search found in this cell.", "The band gap is indirect, from the zone-boundary point k = (0, 0.5, 1) to Γ. Both edges of the gap belong to the minority spin. The least direct gap within one spin lies at Γ. Here k is in the reciprocal axes of the conventional cell."]}, "run_times": {"relaxation_and_ground_state": ["r²SCAN+U single point, 3 runs (15 atoms, 49 k-points): from 24 s (light settings) to 2.1 min (spin-polarised) on 4 vCPUs (Intel Xeon), summing to 3.1 min.", "r²SCAN+U search for the lowest filling of the orbitals, 2 runs (15 atoms, 16 k-points, spin-polarised, light settings): 13 to 38 s each on 4 vCPUs (Intel Xeon).", "r²SCAN+U single point, 8 runs (spin-polarised): from 12 s (15 atoms, 25 k-points, light settings) to 26 s (30 atoms, 25 k-points, light settings) on 4 vCPUs (Intel Xeon), summing to 2.3 min.", "r²SCAN+U single point, 5 runs (spin-polarised): from 10 s (15 atoms, 200 k-points) to 65 s (30 atoms, 100 k-points) on 16 vCPUs (Intel Xeon), summing to 1.9 min.", "r²SCAN+U relaxation (15 atoms, 49 k-points, spin-polarised, 5 steps): 11 s on 16 vCPUs (Intel Xeon).", "r²SCAN+U single point with band energies, 2 runs (15 atoms, 200 k-points, spin-polarised): 19 s (bands at 48 k-points) and 19 s (bands at 19 k-points) on 16 vCPUs (Intel Xeon).", "Together these used 69 vCPU-minutes."]}}